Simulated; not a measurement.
{"formula": "RbHBrF", "space_group": "Cm", "property": "orbital make-up of the electronic states", "method": {"name": "r²SCAN+rVV10, with Löwdin's projections of the states", "program": "our DFT code", "known_error": "In our tests on 61 crystals, our DFT code and VASP agreed within 0.05 eV on a centre and 1 point on a share nine times in ten, but another choice of orbitals often changes a share by 10 to 60% of itself, and typically moves a centre by 0.1 eV, or by 0.3 for an early metal's d and 0.7 for a metal's p."}, "notes": ["Our DFT code projects the states on free atoms' orbitals, made orthogonal by Löwdin's method, and our own script averages over energy, so counts and shares are approximate.", "A shell's centre is the mean energy of the middle 80% of its filled states, over all its element's atoms, and its marks are the means around their 10% and 90% points. Its count includes its share of the bonds, so a formally empty shell has one too.", "What a shell has below the lowest energy that is counted, as in the 2s bands of N, O and F, is left out, so its count can be short.", "Energies are from the valence-band top, and states are counted down to −12 eV, or −17 for Rb 4p. A shell may have gaps between its marks, so its centre is a mean and needn't be a level. Weight in a distant band can pull a mark far out, and the centre too.", "The shares of the highest filled and the lowest empty state are means over any states that are degenerate with them. Those within 0.3 eV can differ, since a flatter band nearby can outweigh that state.", "These states are calculated without spin–orbit coupling, which would split Br 4p and Rb 4p.", "The remaining notes are on the crystal's structure and ground state.", "The gap of a halide in r²SCAN+rVV10 is typically 25 to 35% too narrow, by our tests."], "caution": "Some of these results are doubtful; see the notes after them.", "values": {"filled_shells": {"Rb 4p": {"electrons_per_atom": 6.0, "centre_eV": -8.74, "lower_mark_eV": -8.8, "upper_mark_eV": -8.4}, "H 1s": {"electrons_per_atom": 0.3, "centre_eV": -6.39, "lower_mark_eV": -7.7, "upper_mark_eV": -0.8}, "Br 4p": {"electrons_per_atom": 5.7, "centre_eV": -0.45, "lower_mark_eV": -0.9, "upper_mark_eV": -0.2}, "F 2p": {"electrons_per_atom": 5.6, "centre_eV": -4.52, "lower_mark_eV": -7.3, "upper_mark_eV": -3.5}}, "shares_within_0.3_eV_of_the_valence_band_top_percent": {"Br 4p": 98, "F 2p": 1, "the rest": 1}, "shares_within_0.3_eV_of_the_conduction_band_bottom_percent": {"H 1s": 4, "Br 4p": 2, "F 2p": 1, "the rest": 93}, "shares_of_the_highest_filled_state_percent": {"Br 4p": 99, "F 2p": 1, "the rest": 1}, "shares_of_the_lowest_empty_state_percent": {"H 1s": 4, "F 2p": 1, "the rest": 95}}, "structure": {"cell": {"a": 7.741, "b": 5.161, "c": 4.591, "beta": 90.57}, "sites": [["Rb", "2a", 0, 0, 0], ["H", "2a", 0.4349, 0, 0.2901], ["Br", "2a", 0.6491, 0, 0.5384], ["F", "2a", 0.3497, 0, 0.1315]], "relaxed_in": "r²SCAN+rVV10", "starting_structure": "a calculated one from the Alexandria database"}, "ground_state": {"method": "r²SCAN+rVV10", "program": "our DFT code", "energy_above_hull_meV_per_atom": 1, "magnetic_order": "none"}, "notes_on_the_results": {"notes": ["The highest energy at which Rb 4p holds most of the states is −8.62 eV, and the next band begins 1.35 eV above that.", "The rest of the states lies in shells that aren't named, such as most elements' outer s, or in no orbital, as between the atoms. At the conduction-band bottom it is so large that the named shells are a poor description. Most metals' empty p shells aren't projected on, so their neighbours' counts and shares take in part of that weight."]}, "run_times": {"this_property": ["Our DFT code, r²SCAN+rVV10 single point with density of states (4 atoms, 6×6×6 k-mesh, 2,028-point k-mesh for the density of states): 7 s on 16 vCPUs (AMD EPYC)."]}}